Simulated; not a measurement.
{"formula": "LaYRh", "space_group": "P2_1/c", "property": "plasma frequency and Fermi velocity", "method": {"name": "r²SCAN", "program": "The DFT code and BoltzTraP2 26.3.1", "known_error": "In our tests on 28 metals, its plasma frequencies missed the measured ones by 13% in the median and were mostly too high, most of all in the magnets Fe and FeSn, at 1.7 and 2.6 times the measured."}, "notes": ["BoltzTraP2 interpolated the bands from 3206 irreducible k-points. The sums over the Fermi surface are at 300 K, without spin–orbit coupling. The plasma frequency is Drude's, unscreened. All electrons are taken to have one mean free path λ, which isn't calculated. Correlations that make electrons heavier are left out."], "structure": {"cell": {"a": 6.616, "b": 7.022, "c": 10.249, "beta": 130.03}, "sites": [["La", "4e", 0.1458, 0.079, 0.3849], ["Y", "4e", 0.375, 0.5756, 0.6151], ["Rh", "4e", 0.3553, 0.747, 0.3554]], "relaxed_in": "r²SCAN", "starting_structure": "a calculated one from the Alexandria database"}, "values": {"plasma_frequency_eV": 2.27, "rms_fermi_velocity_1e5_m_per_s": 2.9, "resistivity_times_mean_free_path_1e-16_ohm_m2": 29.3, "lowest_plasma_frequency_eV": 1.99, "highest_plasma_frequency_eV": 2.52, "resistivity_times_mean_free_path_along_best_axis_1e-16_ohm_m2": 24.6, "resistivity_times_mean_free_path_along_worst_axis_1e-16_ohm_m2": 37.3}, "ground_state": {"method": "r²SCAN", "program": "dft", "energy_above_hull_meV_per_atom": 63, "magnetic_order": "none"}, "notes_on_the_results": {"notes": ["The plasma frequency is 2.52 eV at 16° from a, 2.28 along b and 1.99 at 16° from the normal to the ab plane, with a root mean square of 2.27. On their own k-mesh, these sums have 0.72 states per eV and atom at the Fermi level.", "The resistivity times λ is 24.6 × 10⁻¹⁶ Ω m² at 12° from a, 28.6 along b and 37.3 at 12° from the normal to the ab plane, with a harmonic mean of 29.3."]}, "run_times": {"this_property": ["r²SCAN single point with band energies, 12 runs (12 atoms, 120 k-points): from 20 s (bands at 320 k-points) to 2.2 min (bands at 1,069 k-points) on 16 vCPUs, summing to 9.7 min.", "BoltzTraP2, band interpolation and Boltzmann transport, 4 runs (12 atoms): from 3 s (7 bands, 63 irreducible k-points) to 9 s (8 bands, 1,183 irreducible k-points) on 4 vCPUs (AMD EPYC), summing to 19 s.", "BoltzTraP2, band interpolation and Boltzmann transport (12 atoms, 8 bands, 3,206 irreducible k-points): 27 s on 32 vCPUs (AMD EPYC).", "Together these used 2.9 vCPU-hours."]}}